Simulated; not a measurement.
{"formula": "CoGe", "space_group": "Pnma", "property": "lattice thermal conductivity", "of": {"temperature_K": 300}, "method": {"name": "the phonons' Boltzmann equation with three-phonon, four-phonon and isotope scattering but none by spins, and wave-like tunnelling between branches, on forces from r²SCAN", "program": "The DFT code, phono3py 4.13 and FourPhonon 1.3, with our own scripts for the force constants", "known_error": "In our test of r²SCAN near 300 K on 44 crystals that are bonded in three dimensions, it lay typically 13% above single crystals' measured values and 50% above polycrystals', and one in ten was off by a factor of 2. None of those was a metal or a magnet, or held hydrogen."}, "notes": ["The conductivity is a mean over directions, for the perfect lattice as it is at 0 K, whether or not that survives to this temperature.", "The force constants were fitted to the forces in 140 randomly displaced supercells, without the long-range forces of Born charges, for which the crystal's gap in r²SCAN is too narrow.", "The forces are those of the antiferromagnetic state that was calculated, at 0 K. Heat that the spins carry is left out, and so is their scattering of phonons. That scattering would lower the lattice's part, above all where the spins are disordered. In our test at 300 K, MnF₂, MnO and MnTe, and NiO and Fe₂O₃ with a U, came out at 0.7 to 1.4 times their measured conductivities, but Cr₂O₃ at 3.4 times.", "The strongest bonds set the cubic forces' share, which says little of a loosely held atom.", "The carriers' medians are weighted by the heat that each mode carries, and that of the free path needn't be the product of the other two. These medians follow whichever modes still carry the heat, so more scattering can raise them.", "Branches are counted from the lowest at each wavevector.", "The phonons' mesh has 1,377 wavevectors, and a listed mode's share of the heat is that of all its equivalent wavevectors together. The modes nearest Γ also stand for the longer waves that the mesh misses, so their shares, and those of the lowest frequencies, depend on the mesh.", "Tunnelling between branches is in the conductivity, and is left out of the shares of the heat and of the medians.", "The grains' walls are taken to scatter every phonon. The values by axis within one grain include tunnelling.", "The heat capacity and the diffusivity too are the vibrations' alone.", "Wavevectors q are in the reciprocal axes of the conventional cell.", "The remaining notes are on the crystal's structure and ground state.", "r²SCAN can choose the wrong magnetic order, or give one to a crystal that really has none."], "caution": "The crystal's structure or ground state is in some doubt; see the notes after the results.", "structure": {"cell": {"a": 5.471, "b": 3.121, "c": 6.116}, "sites": [["Co", "4c", 0.0026, 0.25, 0.1984], ["Ge", "4c", 0.1947, 0.25, 0.5659]], "relaxed_in": "r²SCAN", "starting_structure": "a calculated one from the Alexandria database"}, "values": {"conductivity_W_per_m_K": 16, "conductivity_by_axis_W_per_m_K": {"a": 20, "b": 15, "c": 15}, "isotopically_pure_conductivity_W_per_m_K": 17, "conductivity_in_100_nm_grains_W_per_m_K": 11, "conductivity_by_axis_within_one_100_nm_grain_W_per_m_K": {"a": 14, "b": 9.5, "c": 9.5}, "frequency_below_which_heat_is_carried_in_100_nm_grains_cm-1": {"50%": 120, "90%": 226}, "percent_of_heat_by_the_lowest_three_branches_in_100_nm_grains": 52, "lattice_thermal_diffusivity_mm2_per_s": 5.6, "isochoric_heat_capacity_MJ_per_m3_K": 2.91, "heat_carriers": {"median_free_path_nm": 30, "median_speed_km_per_s": 2.9, "median_lifetime_ps": 9.4, "percent_of_heat_capacity_that_carries_half_the_heat": 2.9}, "frequency_below_which_heat_is_carried_cm-1": {"50%": 97, "90%": 211}, "percent_of_heat_by_frequency_cm-1": {"0 to 25": 4, "25 to 50": 19, "50 to 75": 14, "75 to 100": 15, "100 to 125": 14, "125 to 150": 8, "150 to 175": 6, "175 to 200": 8, "200 to 225": 5, "225 to 250": 4, "over 250": 3}, "percent_of_heat_by_branch": {"1": 26, "2": 14, "3": 24, "4": 5, "5": 4, "6": 2, "7 to 24": 25}, "modes_that_carry_the_most_heat": [{"branch": 3, "at": "q = (0, 1/17, 0)", "equivalent_wavevectors": 2, "frequency_cm-1": 30, "speed_km_per_s": 4.8, "lifetime_ps": 190, "percent_of_heat": 2.8}, {"branch": 3, "at": "q = (1/9, 0, 0)", "equivalent_wavevectors": 2, "frequency_cm-1": 39, "speed_km_per_s": 5.7, "lifetime_ps": 90, "percent_of_heat": 2.1}, {"branch": 3, "at": "q = (0, 0, 1/9)", "equivalent_wavevectors": 2, "frequency_cm-1": 33, "speed_km_per_s": 5.5, "lifetime_ps": 110, "percent_of_heat": 2.0}, {"branch": 1, "at": "q = (1/9, 1/17, 0)", "equivalent_wavevectors": 4, "frequency_cm-1": 26, "speed_km_per_s": 2.9, "lifetime_ps": 190, "percent_of_heat": 1.8}, {"branch": 1, "at": "q = (0, 1/17, 1/9)", "equivalent_wavevectors": 4, "frequency_cm-1": 24, "speed_km_per_s": 2.8, "lifetime_ps": 150, "percent_of_heat": 1.3}, {"branch": 1, "at": "q = (1/9, 1/17, 1/9)", "equivalent_wavevectors": 8, "frequency_cm-1": 34, "speed_km_per_s": 3.1, "lifetime_ps": 63, "percent_of_heat": 1.2}, {"branch": 3, "at": "q = (0, 1/17, 1/9)", "equivalent_wavevectors": 4, "frequency_cm-1": 48, "speed_km_per_s": 5.4, "lifetime_ps": 36, "percent_of_heat": 1.2}, {"branch": 1, "at": "q = (1/9, 0, 1/9)", "equivalent_wavevectors": 4, "frequency_cm-1": 27, "speed_km_per_s": 3.0, "lifetime_ps": 95, "percent_of_heat": 1.0}], "heat_capacity_weighted_anharmonic_linewidth_percent_of_frequency": 0.52, "cubic_forces_at_classical_thermal_displacements_percent_of_harmonic": 16, "four_phonon_percent_of_heat_carrying_phonons_scattering": 7, "tunnelling_percent_of_conductivity": 1}, "ground_state": {"method": "r²SCAN", "program": "dft", "energy_above_hull_meV_per_atom": 0, "magnetic_order": "antiferromagnetic"}, "notes_on_the_results": {"notes": ["The conductivity would be 9% higher without four-phonon scattering, and 2% lower in the relaxation-time approximation.", "Our own correction for the longest sound waves, which phono3py's mesh samples poorly, gives 8% of the conductivity.", "By the fitted force constants, the lowest optical mode at Γ is 117 cm⁻¹, moving the atoms mostly along b, with 58% of its kinetic energy on Ge and 42% on Co; and the lowest mode of the waves that double the cell, at q = (0, 0, 1/2), is 84 cm⁻¹, moving the atoms mostly along b, with 59% of its kinetic energy on Ge and 41% on Co. A mode can be low because its atoms are heavy, so these shares needn't show which atom is held most loosely.", "A separate calculation of its harmonic spectrum, by frozen waves, found no imaginary mode at its own wavevectors.", "The remaining notes are on the crystal's structure and ground state.", "Calculated moments can open a gap as narrow as this crystal's in one that is really a metal, as r²SCAN's do in TaSe₂, though a real gap may also be wider."]}, "run_times": {"this_property": ["Drawing of randomly displaced supercells: 1 s on 4 vCPUs (Intel Xeon).", "r²SCAN single point, 144 runs (spin-polarised): from 21 s (24 atoms, 48 k-points) to 3.6 min (40 atoms, 100 k-points) on 16 vCPUs, summing to 2.5 h.", "phono3py and FourPhonon, phonon Boltzmann transport with three-phonon scattering and randomly sampled four-phonon processes, after a fit of force constants to given forces (8 atoms, 1,377 three-phonon q-points): 4.8 min on 16 vCPUs (AMD EPYC).", "Together these used 42 vCPU-hours."]}}